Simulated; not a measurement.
{"formula": "La8Zn2Ga", "space_group": "C2/m", "property": "relaxed structure and formation energy", "method": {"name": "r²SCAN", "program": "dft", "known_error": "On alloys and other crystals with few anions or none in our tests, it missed measured formation enthalpies by 0.05 eV per atom and volumes by 1.5% on average. Its competing phases and elements may have used any of our builds. Put on one zero, their energies agreed within 0.13 meV per atom in nine of ten, but about one magnetic run in fifty ended in another state."}, "notes": ["The hull is built from a list of measured and predicted phases of these elements, in the same method. Most of those were relaxed by a learned potential and then loosely by DFT, which in a few left the potential's cell as it was.", "The states at the Fermi level are averaged over about 0.1 eV.", "A label such as La1 counts that element's sites, in the structure's order.", "The formation energy is relative to double hcp La, hcp Zn and α-Ga.", "Our list of phases has no other structure of this formula, so none was compared."], "structure": {"cell": {"a": 16.772, "b": 5.409, "c": 8.935, "beta": 121.73}, "sites": [["La", "4i", 0.0978, 0, 0.437], ["La", "4i", 0.181, 0, 0.9706], ["La", "4i", 0.3604, 0, 0.8029], ["La", "4i", 0.4254, 0, 0.2818], ["Zn", "4i", 0.2761, 0, 0.3923], ["Ga", "2a", 0, 0, 0]], "relaxed_in": "r²SCAN", "before_relaxation": {"source": "a calculated one from the Alexandria database", "space_group": "C2/m", "cell": {"a": 16.7, "b": 5.461, "c": 8.86, "beta": 121.4}, "sites": [["La", "4i", 0.0971, 0, 0.4409], ["La", "4i", 0.1806, 0, 0.9665], ["La", "4i", 0.3623, 0, 0.8037], ["La", "4i", 0.4258, 0, 0.279], ["Zn", "4i", 0.274, 0, 0.3887], ["Ga", "2a", 0, 0, 0]]}}, "values": {"formation_energy_eV_per_atom": -0.225, "energy_above_hull_meV_per_atom": 45, "cohesive_energy_eV_per_atom": 3.61, "band_gap_eV": 0.0, "states_at_fermi_level_per_eV_per_atom": 0.93, "unenhanced_sommerfeld_coefficient_mJ_per_K2_per_mol_of_atoms": 2.18, "density_g_per_cm3": 6.32, "volume_Å3_per_atom": 31.34, "magnetic_order": "none", "dimensions_of_bonding": 3, "is_polar": false, "nearest_neighbours_Å": {"La–Zn": 3.14, "La–Ga": 3.18}, "neighbours": {"La1": "3 Zn (1 at 3.22 and 2 at 3.27 Å), 1 Ga at 3.35 Å and 8 La at 3.66 to 3.99 Å", "La2": "1 Ga at 3.18 Å, 1 Zn at 3.23 Å and 8 La at 3.37 to 4.01 Å", "La3": "3 Zn (1 at 3.16 and 2 at 3.38 Å), 2 Ga at 3.40 Å and 9 La at 3.66 to 4.12 Å", "La4": "1 Zn at 3.14 Å and 10 La at 3.35 to 4.04 Å", "Zn": "8 La at 3.14 to 3.38 Å", "Ga": "8 La (2 at 3.18, 2 at 3.35 and 4 at 3.40 Å) [cube]"}, "shortest_distances_of_other_pairs_Å": {"Zn–Zn": 3.68}, "lowest_mixture_of_other_formulas": [{"formula": "La2Zn", "space_group": "I4/mmm", "share_of_atoms": 0.545, "formation_energy_eV_per_atom": -0.242, "structure_is_by_analogy": true}, {"formula": "La3Ga", "space_group": "P2_1/c", "share_of_atoms": 0.364, "formation_energy_eV_per_atom": -0.38, "structure_is_from": "our own calculations"}, {"formula": "La", "share_of_atoms": 0.091}], "energy_above_that_mixture_meV_per_atom": 45}, "notes_on_the_results": {"notes": ["DFT reaches this structure both by itself and after a learned potential has taken the relaxation's first steps. No distortion of lower symmetry was looked for, except any that an order of spins or orbitals brings, so the crystal may be unstable against one.", "No lower state came from starting with parallel or opposed spins."]}, "run_times": {"relaxation_and_ground_state": ["The learned potential PET-MAD, first guess at the structure, which DFT may not use (11 atoms): 11 s on 4 vCPUs (Intel Xeon).", "r²SCAN single point, 4 runs (11 atoms): from 11 s (108 k-points, light settings) to 29 s (36 k-points, spin-polarised) on 4 vCPUs (AMD EPYC), summing to 77 s.", "r²SCAN single point, 17 runs: from 11 s to 29 s (both of those: 11 atoms, 108 k-points, spin-polarised, light settings) on 16 vCPUs, summing to 5.9 min.", "r²SCAN relaxation, 3 runs (11 atoms): from 13 s (135 k-points, 2 steps) to 49 s (135 k-points, 11 steps) on 16 vCPUs (AMD EPYC), summing to 75 s.", "r²SCAN single point with band energies (11 atoms, 135 k-points, bands at 183 k-points): 34 s on 16 vCPUs (AMD EPYC).", "Together these used 2.2 vCPU-hours."]}}